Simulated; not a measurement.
{"formula": "Cu2CdSnS4", "space_group": "Pmn2_1", "property": "point defect", "of": {"defect": "N on S's site", "site": ["S", "4b", 0.257, 0.1477, 0.3573]}, "method": {"name": "r²SCAN supercell at one k-point, searched from several starting structures in PBEsol, corrected for its size, and set against HSE06's band edges", "program": "VASP 6.6.1, with our DFT code for the band edges and the permittivity, and pydefect 0.10.1 for the correction", "known_error": "Twenty-four acceptors' levels were 0.26 eV from measured ones on average, and mostly too deep; formation energies were 0.5 eV off for Schottky and Frenkel pairs, nearly all in halides, and a like calculation of neutral oxygen vacancies was 0.8 eV off."}, "notes": ["Charges from +1 to −1 were calculated, in a supercell of 64 atoms whose images lie 12.2 Å apart. There, at one mean-value k-point, away from Γ, VASP relaxed twelve defect structures with PBEsol, and then, with r²SCAN, the best at each charge that the defect held. A relaxation stops, often at its first step in the second functional, once it is predicted to gain under 4 meV more in the first or 8 meV in the second, and that gain is counted. One that runs out of steps may have up to 50 meV left. The size correction (after Kumagai and Oba) uses a static permittivity of 10.8 to 11.8 by axis, from our DFT code's perturbation theory with r²SCAN. That functional gives this crystal a direct gap of only 0.33 eV, so the permittivity is a rough one, from a coarse k-mesh that avoids the points of high symmetry. Of three sites it is on the one that is lowest at a charge of −1, by 0.04 and 0.08 eV in PBEsol. Its other charges were started only there, and on another site its levels may differ.", "N₂ is taken as no richer than at 1000 K and 1 bar, and all else is at 0 K.", "The remaining notes are on the crystal's structure and ground state.", "r²SCAN puts Cu's and Ag's filled d levels too high, so such a compound's gap is typically 0.6 to 1.1 eV too narrow, and can close."], "caution": "Some of these results are doubtful; see the notes after them.", "values": {"host_band_gap_eV": 1.13, "stable_charges": [0, -1], "transition_levels": [{"charges": "0/-1", "above_valence_band_eV": 0.09, "below_conduction_band_eV": 1.04, "kind": "probably a shallow acceptor"}], "formation_energy_with_fermi_level_at_valence_band_top_eV": {"0": 3.32, "-1": 3.41}, "formation_energy_with_fermi_level_in_mid_gap_eV": 2.84, "growth_for_these_energies": {"favours_the_defect": "most", "chemical_potentials_from_elements_at_0_K_eV": {"N": -1.03, "S": -0.84}, "in_equilibrium_with": ["the phases into which the crystal would decompose, in its place", "elemental Cu", "N₂ gas at 1000 K and 1 bar", "solid SnS from the Materials Project", "solid Cu₃SnS₄ from Alexandria"]}, "unpaired_electrons": {"0": 1, "-1": 0}}, "structure": {"cell": {"a": 7.853, "b": 6.719, "c": 6.43}, "sites": [["Cu", "4b", 0.2504, 0.1677, 0], ["Cd", "2a", 0, 0.3335, 0.5015], ["Sn", "2a", 0, 0.6737, 0.9994], ["S", "2a", 0, 0.3235, 0.8981], ["S", "2a", 0, 0.6951, 0.3787], ["S", "4b", 0.257, 0.1477, 0.3573]], "relaxed_in": "r²SCAN", "starting_structure": "a guess, made by putting other elements into a known structure and scaling its cell"}, "ground_state": {"method": "r²SCAN", "program": "our DFT code", "energy_above_hull_meV_per_atom": 9, "magnetic_order": "none"}, "notes_on_the_results": {"notes": ["Aligned by the mean electrostatic potential, HSE06's valence-band top lies 0.66 eV below r²SCAN's, and its conduction-band bottom 0.13 eV above r²SCAN's, whose gap is 0.35 eV with the supercell's settings. These values leave out spin–orbit coupling, which narrows the ground state's gap by 0.02 eV. Unless it is said below, a deep level stays put while those edges move, so its depth changes by that edge's shift.", "At a charge of 0 the hole has a wide orbital made of the band's own states, so that hole's energy is counted from the valence-band top, and moves with it from r²SCAN to HSE06.", "At a charge of −1, it has 2 Cu at 1.97 Å, 1 Sn at 2.02 Å and 1 Cd at 2.20 Å, where S had 2 Cu at 2.31 Å, 1 Sn at 2.43 Å and 1 Cd at 2.55 Å. At a charge of 0, with one unpaired electron and 37% of the atoms' spin on two Cu and one N, it has 2 Cu at 1.96 Å, 1 Sn at 2.04 Å and 1 Cd at 2.21 Å, where S had 2 Cu at 2.31 Å, 1 Sn at 2.43 Å and 1 Cd at 2.55 Å.", "These energies put the crystal 9 meV per atom above its competing phases of other formulas, which is within the functional's error, so it is taken as level with them, which narrows the chemical potentials' range or fixes them.", "These numbers aren't settled, and are only for information. With the Fermi level at the valence-band top, the formation energy came out at 4.22 eV at a charge of +1.", "The level (0/−1) is probably shallow, since nearly all of its depth is the correction for the cell's size. Only the nearest neighbours are listed, so longer bonds may be left out.", "Another form of this crystal is 3 meV per atom lower, so this one may be unstable to a distortion that this supercell can't hold."]}, "run_times": {"this_property": ["Our DFT code, r²SCAN single point (16 atoms, 36 k-points): 21 s on 4 vCPUs (Intel Xeon).", "Our DFT code, HSE06 single point with band energies (16 atoms, 54 k-points, bands at 1 k-point): 5.2 min on 16 vCPUs (Intel Xeon).", "Our DFT code, r²SCAN single point with band energies (16 atoms, 64 k-points, bands at 4 k-points): 25 s on 4 vCPUs (Intel Xeon).", "Our DFT code, r²SCAN DFPT permittivity and Born charges with their ground state (16 atoms, 36 k-points): 6.5 min on 16 vCPUs (Intel Xeon).", "Our DFT code, r²SCAN DFPT Γ-point phonons with their ground state (16 atoms, 36 k-points): 57 min on 16 vCPUs (Intel Xeon).", "pydefect, finite-size charge corrections, 11 runs: 2 to 3 s each on 4 vCPUs, summing to 23 s.", "Its runs, timed or not, include those on the perfect crystal, and any on an element, but not those behind its hull of competing phases."]}}